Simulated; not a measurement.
{"material": "amorphous Fe₆₂Co₂₆Zr₁₂", "nominal_atomic_percent": {"Co": 26.0, "Fe": 62.0, "Zr": 12.0}, "how_its_cells_were_made": "The learned potential PET-OMat-S 1.0 cooled 4 melts of about 100 atoms (starting temperature 1700 to 1900 K) at 14 to 40 K/ps, with its pressure corrected to DFT's, to 45% of their starting temperature, and then to 300 K in a few ps. VASP, in r²SCAN at one k-point, with collinear spin from a ferromagnetic start, then relaxed each glass's atoms and volume at 0 K. So fast a quench leaves more disorder than a real glass has, and the composition may really crystallise or unmix.", "cell": "Number 4 of 4. One cell's values scatter about the glass's.", "atoms_in_the_cell": {"Co": 26, "Fe": 62, "Zr": 12}, "structure": {"method": "A learned potential's quench, relaxed in r²SCAN by VASP.", "cubic_cell_side_angstrom": 10.909, "positions_angstrom": {"Co": [[2.03, 6.85, 3.2], [10.28, 5.89, 3.98], [3.23, 4.85, 0.67], [6.15, 5.27, 8.4], [0.67, 10.54, 4.6], [7.51, 2.18, 4.97], [2.67, 8.74, 4.51], [3.91, 8.19, 6.57], [6.67, 0.2, 9.43], [3.6, 5.53, 9.38], [6.19, 8.87, 10.03], [5.06, 3.89, 10.17], [8.96, 10.54, 5.14], [8.61, 7.37, 3.11], [7.31, 3.37, 6.91], [7.35, 4.09, 0.01], [0.69, 0.17, 0.69], [3.88, 2.38, 0.73], [2.4, 9.5, 0.03], [1.33, 4.89, 4.63], [10.6, 9.1, 6.66], [5.68, 4.42, 3.75], [1.02, 1.23, 2.84], [6.16, 1.81, 0.69], [0.15, 0.85, 6.45], [5.43, 4.11, 1.5]], "Fe": [[6.99, 5.87, 1.92], [3.7, 8.8, 2.21], [1.94, 6.84, 5.82], [5.98, 6.22, 10.66], [4.45, 6.33, 2.15], [7.38, 9.28, 3.44], [10.56, 5.19, 8.46], [6.03, 8.27, 1.66], [1.48, 9.46, 2.42], [2.04, 7.09, 0.71], [4.66, 3.5, 7.73], [6.46, 0.08, 4.99], [9.95, 1.66, 1.54], [4.65, 1.57, 9.5], [4.41, 10.42, 6.16], [1.28, 2.4, 5.03], [8.97, 3.49, 8.82], [7.28, 10.47, 0.83], [1.32, 4.78, 10.1], [4.93, 7.42, 8.61], [5.14, 8.8, 4.44], [3.32, 4.04, 5.62], [0.45, 2.61, 8.02], [4.75, 10.45, 0.3], [1.43, 2.76, 0.86], [5.48, 10.61, 2.53], [10.7, 1.87, 10.06], [10.72, 6.43, 10.71], [2.41, 0.94, 10.15], [6.0, 7.11, 6.41], [4.14, 7.89, 10.83], [10.88, 3.49, 3.05], [1.75, 4.6, 7.36], [4.07, 6.3, 4.62], [7.35, 7.36, 8.58], [6.74, 2.66, 9.05], [6.3, 9.42, 7.34], [3.87, 5.86, 7.1], [1.97, 9.69, 6.49], [8.55, 5.66, 9.88], [2.8, 3.18, 9.44], [7.7, 0.8, 2.89], [2.96, 0.52, 1.63], [9.81, 7.58, 8.55], [10.84, 7.48, 2.09], [6.42, 6.84, 3.97], [5.79, 1.13, 7.34], [9.82, 1.54, 4.15], [10.06, 3.87, 0.27], [0.99, 5.16, 1.76], [8.34, 5.57, 7.24], [8.05, 5.24, 4.74], [5.1, 2.4, 5.39], [5.49, 2.04, 3.02], [0.17, 8.8, 0.05], [8.37, 9.53, 8.81], [0.14, 8.22, 4.48], [9.43, 10.67, 10.62], [9.39, 5.54, 1.76], [10.6, 6.43, 6.39], [5.85, 4.83, 5.96], [8.31, 1.87, 10.72]], "Zr": [[9.98, 3.7, 5.95], [0.49, 10.42, 8.76], [8.47, 7.95, 0.38], [3.31, 0.42, 4.12], [2.8, 1.56, 7.17], [3.88, 9.92, 8.75], [9.81, 10.0, 2.54], [8.03, 3.35, 2.55], [8.68, 1.0, 7.55], [8.37, 8.06, 5.85], [1.74, 7.35, 8.66], [3.06, 3.57, 3.0]]}}, "density": {"method": "The volume that VASP's r²SCAN gave after the learned potential's quench.", "known_error": "Against 31 measured amorphous metals it was 3% high on average, and its root-mean-square error in a change was 9%.", "g_per_cm3": 7.79}}